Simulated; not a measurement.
{"formula": "NiCo5Se12", "space_group": "C2/m", "property": "relaxed structure and formation energy", "method": {"name": "r²SCAN+rVV10", "program": "dft", "known_error": "On layered crystals in our tests, it missed measured formation enthalpies by 0.08 eV per atom and volumes by 1.9% on average. Its competing phases and elements may have used any of our builds. Put on one zero, their energies agreed within 0.13 meV per atom in nine of ten, but about one magnetic run in fifty ended in another state."}, "notes": ["A learned potential took the relaxation's first steps, and DFT finished it. No distortion of lower symmetry was looked for, except any that an order of spins or orbitals brings, so the crystal may be unstable against one.", "The hull is built from a list of measured and predicted phases of these elements, in the same method. Most of those were relaxed by a learned potential and then loosely by DFT, which in a few left the potential's cell as it was.", "In our tests the cohesive energies of 22 transition metals missed by 0.4 eV per atom on average, and a compound carries its elements' errors in proportion.", "The states at the Fermi level are averaged over about 0.1 eV.", "A label such as Co1 counts that element's sites, in the structure's order.", "The formation energy is relative to ferromagnetic fcc Ni, ferromagnetic fcc Co (lower in r²SCAN+rVV10 than its usual form) and trigonal Se.", "Our list of phases has no other structure of this formula, so none was compared."], "values": {"formation_energy_eV_per_atom": -0.307, "energy_above_hull_meV_per_atom": 54, "cohesive_energy_eV_per_atom": 3.77, "band_gap_eV": 0.0, "states_at_fermi_level_per_eV_per_atom": 0.5, "unenhanced_sommerfeld_coefficient_mJ_per_K2_per_mol_of_atoms": 1.17, "density_g_per_cm3": 6.58, "volume_Å3_per_atom": 18.23, "magnetic_order": "none", "dimensions_of_bonding": 2, "is_polar": false, "nearest_neighbours_Å": {"Co–Se": 2.35, "Ni–Se": 2.37}, "neighbours": {"Ni": "6 Se at 2.37 Å [NiSe₆ octahedron, angles 86 to 94°]", "Co1, Co2 and Co3": "6 Se at 2.35 to 2.36 Å [CoSe₆ octahedron, angles 86 to 94°]", "Se1 and Se3": "3 Co at 2.35 to 2.36 Å", "Se2 and Se4": "2 Co at 2.35 Å and 1 Ni at 2.37 Å"}, "shortest_distances_of_other_pairs_Å": {"Co–Co": 3.43, "Ni–Co": 3.44}, "lowest_mixture_of_other_formulas": [{"formula": "CoSe2", "space_group": "Pnnm", "share_of_atoms": 0.833, "formation_energy_eV_per_atom": -0.363, "structure_is_from": "the Materials Project"}, {"formula": "NiSe2", "space_group": "Pa-3", "share_of_atoms": 0.167, "formation_energy_eV_per_atom": -0.346, "structure_is_from": "the Materials Project"}], "energy_above_that_mixture_meV_per_atom": 54}, "structure": {"cell": {"a": 5.956, "b": 10.319, "c": 10.865, "beta": 100.58}, "sites": [["Ni", "2a", 0, 0, 0], ["Co", "2d", 0, 0.5, 0.5], ["Co", "4g", 0, 0.3334, 0], ["Co", "4h", 0, 0.1677, 0.5], ["Se", "4i", 0.2065, 0, 0.6185], ["Se", "4i", 0.3759, 0, 0.1185], ["Se", "8j", 0.2064, 0.3332, 0.6191], ["Se", "8j", 0.1283, 0.168, 0.8816]], "relaxed_in": "r²SCAN+rVV10", "before_relaxation": {"source": "a calculated one from the Alexandria database", "space_group": "C2/m", "cell": {"a": 6.115, "b": 10.43, "c": 10.79, "beta": 90.25}, "sites": [["Ni", "2a", 0, 0, 0], ["Co", "2d", 0, 0.5, 0.5], ["Co", "4g", 0, 0.3318, 0], ["Co", "4h", 0, 0.1679, 0.5], ["Se", "4i", 0.1701, 0, 0.6145], ["Se", "4i", 0.3338, 0, 0.1143], ["Se", "8j", 0.1713, 0.3333, 0.6159], ["Se", "8j", 0.1717, 0.1684, 0.8835]]}}, "notes_on_the_results": {"notes": ["Through its 6 Se, Ni shares edges with 6 Co. Through their 6 Se, Co1 and Co3 each share edges with 6 Co. Through its 6 Se, Co2 shares edges with 3 Ni and 3 Co.", "The strongest bonds, judged by their lengths, form layers, and the shortest contact between those is Se–Se at 3.43 Å.", "No lower state came from starting with parallel or opposed spins."]}, "run_times": {"relaxation_and_ground_state": ["The learned potential PET-OMat, first guess at the structure, which DFT may not use (18 atoms): 14 s on 4 vCPUs (AMD EPYC).", "r²SCAN+rVV10 single point, 32 runs: from 6 s (18 atoms, 32 k-points, spin-polarised) to 1.9 min (36 atoms, 72 k-points, spin-polarised, light settings) on 16 vCPUs, summing to 16 min.", "r²SCAN+rVV10 relaxation, 3 runs (18 atoms): from 15 s (120 k-points, 6 steps) to 24 s (300 k-points, 4 steps) on 16 vCPUs (AMD EPYC), summing to 61 s.", "r²SCAN+rVV10 single point with band energies (18 atoms, 144 k-points, bands at 224 k-points): 59 s on 16 vCPUs (Intel Xeon).", "Together these used 4.7 vCPU-hours."]}}